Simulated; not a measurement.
{"formula": "Ir", "space_group": "Fm-3m", "property": "electron–phonon coupling and superconductivity", "method": {"name": "Harmonic phonons and their coupling to the electrons by linear response in r²SCAN, without spin–orbit coupling, and then the isotropic Eliashberg equations, with an assumed μ* of 0.13, the conventional value (arXiv:cond-mat/9604124), which we take at the phonons' root mean square energy", "program": "dft", "known_error": "In our tests on 39 superconductors it gave 0.3 to 5.5 times the measured transition temperature, and typically 1.3 times, on 20 its λ was typically 1.5 times the value inferred from experiment, and a few metals that hardly superconduct, or don't, got transitions of up to 12 K."}, "notes": ["The mesh of phonons stands for a supercell 14 Å wide. The electrons' smearing of 0.4 eV, with which the phonons were calculated, can hide a weak charge-density wave.", "Spin–orbit coupling is left out, which may matter with Ir.", "Our own script gets the gap at 0 K, which is Δ and not 2Δ, from the isotropic transition by Mitrović's fit, the coherence length from that gap, and the penetration depth from λ and the plasma energy, as means over directions for a crystal without defects."], "caution": "Some of these results are doubtful; see the notes after them.", "values": {"electron_phonon_coupling_lambda": 0.43, "most_strongly_coupled_share_of_the_zone_that_gives_half_of_lambda_percent": 34, "superconducting_temperature_K": 0.58, "superconducting_temperature_at_other_mu_star_K": {"0.10": 1.2, "0.16": 0.22}, "superconducting_temperature_anisotropic_K": 0.64, "superconducting_temperature_by_mcmillans_formula_K": 0.63, "superconducting_temperature_by_allen_and_dynes_formula_K": 0.64, "superconducting_gap_meV": 0.088, "london_penetration_depth_nm": 22, "coherence_length_nm": 1400, "sommerfeld_coefficient_with_phonon_enhancement_mJ_per_K2_per_mol_of_formula_units": 2.9, "states_of_both_spins_at_fermi_level_per_eV_per_atom": 0.86, "plasma_energy_eV": 10.8, "root_mean_square_fermi_speed_1e6_m_per_s": 0.86, "coupling_weighted_logarithmic_mean_phonon_energy_meV": 18, "coupling_weighted_root_mean_square_phonon_energy_meV": 19, "lambda_times_mean_square_phonon_energy_meV2": 150, "phonon_energy_below_which_half_of_lambda_lies_meV": 18, "highest_phonon_energy_meV": 24}, "measured": ["The measured resistivity is 5.2 μΩ cm, extrapolated to the bulk, at 295 K, by fitting resistivity against thickness, on single-crystal films (Jog and Gall, Journal of Applied Physics, 2021).", "The measured electron–phonon coupling is 0.34, by McMillan's formula from the critical temperature (quoted by Gutowska et al., arXiv:2108.03692, 2021).", "The measured superconducting critical temperature is 0.112 K (quoted by Safonova et al., Materials, 2023).", "The measured Sommerfeld coefficient is 3.14 mJ/K² per mole of formula units, from 1.2 to 20 K, from the heat capacity (quoted by Furukawa et al., Journal of Physical and Chemical Reference Data, 1974).", "A measured resistivity includes scattering by defects, and in a magnet by spins.", "The coupling isn't measured directly. It is fitted to a tunnelling spectrum, or worked out from the critical temperature with an assumed Coulomb repulsion.", "A measured coefficient includes the enhancement of the electrons' mass by phonons and by spin fluctuations.", "Measured: Sommerfeld coefficient 3.2 mJ/(K²·mol of atoms) (fcc).", "Measured: Sommerfeld coefficient 3.19 mJ/(K²·mol of atoms) (A1).", "Measured: electron–phonon coupling constant 0.33 (by McMillan's formula, from Tc and Debye temperature, assuming mu* = 0.13).", "Measured: electron–phonon coupling constant 0.33 (by McMillan's formula, from Tc and Debye temperature with mu* = 0.13).", "Measured: superconducting temperature 0.11 K (fcc).", "Measured: superconducting temperature 0.113 K."], "structure": {"cell": {"a": 3.844}, "sites": [["Ir", "4a", 0, 0, 0]], "relaxed_in": "r²SCAN", "starting_structure": "a measured one from the Crystallography Open Database"}, "ground_state": {"method": "r²SCAN", "program": "dft", "energy_above_hull_meV_per_atom": 0, "magnetic_order": "none"}, "notes_on_the_results": {"notes": ["The anisotropic transition temperature is from equations that let the gap vary over the Fermi surface, and follow the density of states away from the Fermi level. At a quarter of that temperature, the middle 90% of the states at the Fermi level have gaps of 0.075 to 0.113 meV, a spread of 40% of their mean. With a transition under 1 K, that spread is unsure, and isn't among the values.", "With an eighth of the points on the mesh for the Fermi surface, λ comes out 2% higher, and the transition within 0.1 K. The full mesh's density of states is within 3% of the converged one. The phonons' own mesh wasn't refined. The phonons were calculated directly at none of the wavevectors that would double the primitive cell, so an instability there could be missed.", "The remaining notes are on the crystal's structure and ground state.", "Learned potentials relaxed some other structures of this formula and put them higher, and DFT didn't calculate them, so one may still be lower."]}, "run_times": {"this_property": ["r²SCAN single point (1 atom, 9×9×9 k-mesh): 1 s on 4 vCPUs (Intel Xeon).", "r²SCAN relaxation, 2 runs (1 atom, 4 steps): 5 s (18×18×18 k-mesh) and 7 s (24×24×24 k-mesh) on 4 vCPUs (AMD EPYC).", "r²SCAN DFPT electron–phonon coupling with its ground state, Boltzmann resistivity and Eliashberg equations (1 atom, 15×15×15 k-mesh, 5×5×5 q-mesh, 44×44×44 fine k- and q-mesh): 10 min on 16 vCPUs (AMD EPYC).", "Together these used 2.8 vCPU-hours."]}}